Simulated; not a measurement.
{"formula": "Li8Fe4O11", "space_group": "P1", "property": "orbital make-up of the electronic states", "method": {"name": "r²SCAN+U (U = 2.5 eV on Fe), with Löwdin's projections of the states", "program": "our DFT code", "known_error": "In our tests on eleven compounds of Cr to Ni, VASP's U, which acts on other orbitals than our DFT code's, gave the d states 1 to 9 points more of the valence edge, in one made the lowest empty state another band's, and moved the d states' centre up by up to 0.4 eV and the anion's p down by up to 0.6 in the five where those were compared, while another choice of orbitals often changes a share by 10 to 60% of itself."}, "notes": ["Our DFT code projects the states on free atoms' orbitals, made orthogonal by Löwdin's method, and our own script averages over energy, so counts and shares are approximate.", "A shell's centre is the mean energy of the middle 80% of its filled states, over all its element's atoms, and its marks are the means around their 10% and 90% points. Its count includes its share of the bonds, so a formally empty shell has one too.", "What a shell has below the lowest energy that is counted, as in the 2s bands of N, O and F, is left out, so its count can be short.", "Energies are from the valence-band top, and states are counted down to −12 eV. A shell may have gaps between its marks, so its centre is a mean and needn't be a level. Weight in a distant band can pull a mark far out, and the centre too.", "The U lowers the filled states of the shell that it acts on and raises the empty ones, so these figures depend on its size.", "The shares of the highest filled and the lowest empty state are means over any states that are degenerate with them. Those within 0.3 eV can differ, since a flatter band nearby can outweigh that state.", "The rest of the states lies in shells that aren't named, such as most elements' outer s, or in no orbital, as between the atoms. Most metals' empty p shells aren't projected on, so their neighbours' counts and shares take in part of that weight.", "The remaining notes are on the crystal's structure and ground state.", "In our tests on oxides, the gap in r²SCAN with a U missed measured ones by 0.5 eV on average, and was about as often too wide as too narrow.", "r²SCAN+U can choose the wrong magnetic order, or give one to a crystal that really has none."], "caution": "The crystal's structure or ground state is in some doubt; see the notes after the results.", "values": {"filled_shells": {"Fe 3d": {"electrons_per_atom": 5.7, "centre_eV": -5.6, "lower_mark_eV": -7.1, "upper_mark_eV": -2.0}, "O 2p": {"electrons_per_atom": 5.2, "centre_eV": -2.7, "lower_mark_eV": -5.2, "upper_mark_eV": -0.9}}, "shares_within_0.3_eV_of_the_valence_band_top_percent": {"O 2p": 78, "Fe 3d": 19, "the rest": 3}, "shares_within_0.3_eV_of_the_conduction_band_bottom_percent": {"O 2p": 62, "Fe 3d": 33, "the rest": 6}, "shares_of_the_highest_filled_state_percent": {"O 2p": 78, "Fe 3d": 19, "the rest": 3}, "shares_of_the_lowest_empty_state_percent": {"O 2p": 62, "Fe 3d": 31, "the rest": 6}}, "structure": {"cell": {"a": 5.025, "b": 5.068, "c": 8.807, "alpha": 74, "beta": 83.59, "gamma": 79.1}, "sites": [["Li", "1a", 0, 0, 0], ["Li", "1a", -0.0016, 0.546, 0.3997], ["Li", "1a", 0.0202, 0.2705, 0.7124], ["Li", "1a", 0.2592, 0.0151, 0.4783], ["Li", "1a", 0.4795, 0.4395, 0.5397], ["Li", "1a", 0.5016, 0.1058, 0.8756], ["Li", "1a", 0.5608, 0.7611, 0.2045], ["Li", "1a", 0.7622, 0.5365, 0.9595], ["Fe", "1a", 0.2564, 0.6896, 0.7878], ["Fe", "1a", 0.2669, 0.4096, 0.116], ["Fe", "1a", 0.7248, 0.1902, 0.2998], ["Fe", "1a", 0.7605, 0.8436, 0.6254], ["O", "1a", 0.1206, 0.6369, 0.5892], ["O", "1a", 0.1527, 0.3517, 0.9189], ["O", "1a", 0.3634, 0.753, 0.0107], ["O", "1a", 0.3688, 0.393, 0.331], ["O", "1a", 0.3806, 0.0222, 0.6798], ["O", "1a", 0.603, 0.5033, 0.7495], ["O", "1a", 0.6319, 0.1467, 0.1091], ["O", "1a", 0.6515, 0.8381, 0.4064], ["O", "1a", 0.8578, 0.2028, 0.4844], ["O", "1a", 0.8892, 0.4893, 0.1878], ["O", "1a", 0.9062, 0.8935, 0.8208]], "relaxed_in": "r²SCAN+U (U = 2.5 eV on Fe)", "starting_structure": "a calculated one from the Open Quantum Materials Database"}, "ground_state": {"method": "r²SCAN+U", "program": "our DFT code", "energy_above_hull_meV_per_atom": 31, "magnetic_order": "antiferromagnetic"}, "notes_on_the_results": {"notes": ["The remaining notes are on the crystal's structure and ground state.", "The electrons with a U may settle in several states, and this is the lowest that a search found in this cell."]}, "run_times": {"this_property": ["Our DFT code, r²SCAN+U single point with density of states (46 atoms, 45 k-points, 504-point k-mesh for the density of states, spin-polarised): 21 min on 16 vCPUs (Intel Xeon)."]}}